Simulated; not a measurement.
{"formula": "TlMnSe2", "space_group": "R-3m", "property": "optical response and colour of a metal", "method": {"name": "r²SCAN", "program": "dft", "known_error": "In our tests on 21 metals, its reflectance near 633 nm missed the measured one by 4 percentage points in the median, but by 19 to 28 in copper, TiN and AuAl₂, and in an earlier test by 38 in VN."}, "notes": ["The spectrum is that of independent particles, without local fields or spin–orbit coupling. The free electrons' damping isn't calculated, but taken as 0.1 eV. The transitions between bands are smeared by 0.1 eV, and their lifetimes, which would smooth peaks and dips, are left out.", "A reflectance is a flat surface's at normal incidence, and the colour is that of its mirror reflection in daylight. They and ε are means over polarisations. The film is free-standing and has that mean ε, and the sunlight is AM1.5G. The sphere is far smaller than the wavelength, and a value for a range is a mean over photon energy. The dip is the lowest clear local minimum from 390 to 750 nm, and its place is only rough.", "These are the figures of the magnetic order that is given, and can change much with that order. The plasma energy and colour can be far off if the moments are false.", "The lowest plasmon is taken as the first energy at which ε₁ rises through zero with an ε₂ under 2, or under 5 if that zero is sharp. The strongest peak of energy loss can lie far higher. Over 8 eV ε₁ often grazes zero, so the plasmon can be many eV wide, and another zero could have counted. Its energy hasn't been tested against measurement.", "The remaining notes are on the crystal's structure and ground state.", "Without a U, r²SCAN can turn an insulating sulfide or selenide with moments into a metal, as r²SCAN did GaV₄S₈ in our tests, though most such metals had no gap in HSE06 either.", "r²SCAN can give a metal moments that are too large, or that the real one lacks, and can choose the wrong order."], "caution": "The crystal's structure or ground state is in some doubt; see the notes after the results.", "structure": {"cell": {"a": 3.856, "c": 22.27}, "sites": [["Tl", "3a", 0, 0, 0], ["Mn", "3b", 0, 0, 0.5], ["Se", "6c", 0, 0, 0.2292]], "relaxed_in": "r²SCAN", "starting_structure": "a calculated one from the Open Quantum Materials Database"}, "values": {"unscreened_plasma_energy_of_free_electrons_eV": 3.37, "least_unscreened_plasma_energy_over_polarisations_eV": 3.26, "polarisation_of_plasmon_and_onset": "none, as they are those of the mean ε", "lowest_plasmon_eV": 17.63, "interband_onset_eV": null, "reflectance_percent": {"450 nm": 30, "550 nm": 27, "633 nm": 29, "650 nm": 29}, "permittivity_at_633_nm": {"ε1": 3.4, "ε2": 7.5}, "dip_in_reflectance": {"wavelength_nm": 560, "reflectance_percent": 27}, "interband_ε2": {"0.5 eV": 42, "0.75 eV": 24, "1 eV": 12, "1.25 eV": 10, "1.5 eV": 6.9, "2 eV": 7.3, "3 eV": 7.2, "5 eV": 8.6}, "colour_CIELAB": {"L*": 60, "a*": 3, "b*": -3, "C*": 4}, "sunlight_absorbed_by_an_opaque_piece_percent": 58, "daylight_through_a_10_nm_film_percent": 53, "width_of_hyperbolic_range_eV": 0.0, "absorption_of_a_small_sphere_in_water_um2_per_um3": {"400 to 700 nm": 15, "700 to 1350 nm": 14}, "mean_interband_ε2_from_800_to_2500_nm": 17}, "ground_state": {"method": "r²SCAN", "program": "dft", "energy_above_hull_meV_per_atom": 11, "magnetic_order": "ferromagnetic"}, "notes_on_the_results": {"notes": ["The free electrons' plasma energy is 3.37 eV (3.3 across c and 3.6 along c). The mean ε₁ first rises through zero at 1.54 eV, but with an ε₂ of 7.0 that is too damped to count as a plasmon. The lowest zero that is sharp, or has little loss, is the plasmon at 17.63 eV.", "Up to 8 eV, the mean ε₂ of the transitions between bands has local peaks of 43 at 0.5 eV and 13 at 3.9 eV. It is already over 1 at 0.3 eV, the lowest energy that is looked at, so no onset is given. A clear window, in which it stays under 1 just above the plasmon, is looked for only where the plasmon lies under 5 eV.", "At 633 nm, by axis, ε is 2.4 + 4.8i across c and 5.3 + 13i along c. Depending on the polarisation, it reflects 23% across c and 41% along c, a contrast of 18 points.", "Between 0.5 and 5 eV, a small sphere of it in water absorbs with its most prominent peak at 1.53 eV, where its cross-section for each volume is 21 μm² per μm³ and ε is −1.8 + 5.7i for the polarisation that absorbs most. By 5 eV that cross-section has risen further, to 51. The sphere's plasmon needs ε₁ near −3.5 and a small ε₂.", "From 6.91 eV to 8 eV, the highest that is looked at, ε₁ is negative for one polarisation and positive for another, and that is the widest of several such stretches. But to count as hyperbolic it has to be larger in size than ε₂ in both, and no such range is 0.05 eV wide. Within that stretch it comes nearest at 7.24 eV, where ε is 0.80 + 3.7i across c and −1.3 + 2.5i along c.", "The remaining notes are on the crystal's structure and ground state.", "The crystal lies 11 meV per atom above another structure of this formula, one from our own calculations in space group Pnma."]}, "run_times": {"this_property": ["r²SCAN single point with independent-particle optics (4 atoms, 2,704 k-points, 1,352-point k-mesh for the optics, 66 bands, k·p interpolation between the k-points, spin-polarised): 38 s on 16 vCPUs (Intel Xeon)."]}}